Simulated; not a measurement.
{"formula": "CdZn4Te5", "space_group": "P3m1", "property": "Seebeck coefficient against doping and temperature", "of": {"carriers": "holes"}, "method": {"name": "Boltzmann equation at a constant relaxation time, on r²SCAN's bands with spin–orbit coupling and without rVV10", "program": "The DFT code and BoltzTraP2 26.3.1", "known_error": "In our only tests with gaps over 1 eV in r²SCAN, on three oxides and TiCoSb, whose gaps reach 2.2 eV, it fell short of all 14 measured coefficients, typically by a third."}, "notes": ["BoltzTraP2 interpolated the bands from 42 k-points that symmetry leaves distinct, and misses further points near the edges by about 2 meV.", "Each mass is that of one parabolic band with as many holes and the same conductivity or Seebeck coefficient.", "While one sign of carrier conducts, the coefficient depends on how the relaxation time changes with energy, and not on its length. The second set of values has scattering in proportion to the density of states, which in doped crystals missed measurements by more, nearly always falling short, and sometimes had the wrong sign.", "Doping only moves the Fermi level in the static crystal's bands, which is crude at 10²¹ per cm³. Phonon drag and polarons are left out, and whether the crystal can be so doped or so heated isn't calculated.", "The remaining notes are on the crystal's structure and ground state.", "The gap in r²SCAN+rVV10 is typically 20 to 30% too narrow, by our tests.", "With spin–orbit coupling a gap in r²SCAN+rVV10 is usually too narrow, so it needn't be nearer the real one than the gap without."], "caution": "Some of these results are doubtful; see the notes after them.", "values": {"net_doping_per_cm3": [1e+18, 1e+19, 1e+20, 1e+21], "seebeck_coefficient_microvolt_per_K": {"300 K": [340, 148, 53, null], "600 K": [431, 240, 109, null], "900 K": [509, 316, 164, null]}, "seebeck_coefficient_with_scattering_by_density_of_states_microvolt_per_K": {"300 K": [316, 120, 5, null], "600 K": [378, 181, 27, null], "900 K": [427, 232, 64, null]}, "seebeck_coefficient_by_axis_microvolt_per_K": {"a": {"300 K": [340, 148, 52, null], "600 K": [430, 239, 107, null], "900 K": [507, 315, 161, null]}, "c": {"300 K": [387, 182, 293, null], "600 K": [633, 446, 274, null], "900 K": [678, 490, 272, null]}}, "conductivity_over_relaxation_time_1e18_per_ohm_m_s": {"300 K": [0.065, 0.6, 3.6, null], "600 K": [0.05, 0.47, 3.4, null], "900 K": [0.04, 0.39, 3.2, null]}, "conductivity_over_relaxation_time_by_axis_1e18_per_ohm_m_s": {"a": {"300 K": [0.097, 0.89, 5.3, null], "600 K": [0.075, 0.71, 5.0, null], "900 K": [0.06, 0.58, 4.7, null]}, "c": {"300 K": [0.00032, 0.0035, 0.045, null], "600 K": [0.00057, 0.0062, 0.14, null], "900 K": [0.0012, 0.013, 0.19, null]}}, "undoped_seebeck_coefficient_microvolt_per_K": {"600 K": -612, "900 K": -443}, "undoped_seebeck_coefficient_with_scattering_by_density_of_states_microvolt_per_K": {"600 K": -912, "900 K": -616}, "undoped_seebeck_coefficient_by_axis_microvolt_per_K": {"a": {"600 K": -474, "900 K": -382}, "c": {"600 K": -1076, "900 K": -723}}, "undoped_conductivity_over_relaxation_time_1e18_per_ohm_m_s": {"600 K": 2.1e-05, "900 K": 0.0016}, "undoped_conductivity_over_relaxation_time_by_axis_1e18_per_ohm_m_s": {"a": {"600 K": 2.4e-05, "900 K": 0.002}, "c": {"600 K": 1.4e-05, "900 K": 0.00088}}, "undoped_carriers_of_each_sign_per_cm3": {"600 K": 90000000000000.0, "900 K": 8700000000000000.0}, "fermi_level_below_the_valence_band_top_eV": {"300 K": [-0.05, 0.02, 0.19, null], "600 K": [-0.15, -0.02, 0.16, null], "900 K": [-0.28, -0.1, 0.13, null]}, "conductivity_mass_in_electron_masses": {"300 K": [0.43, 0.47, 0.79, null], "600 K": [0.56, 0.59, 0.83, null], "900 K": [0.7, 0.72, 0.88, null]}, "seebeck_mass_in_electron_masses": {"300 K": [0.3, 0.28, 0.39, null], "600 K": [0.31, 0.31, 0.43, null], "900 K": [0.38, 0.39, 0.5, null]}, "highest_power_factor_over_relaxation_time_1e10_W_per_m_K2_s": {"300 K": 2.0, "600 K": 6.5, "900 K": 14}, "doping_at_that_power_factor_per_cm3": {"300 K": 4e+20, "600 K": 5e+20, "900 K": 9e+20}, "seebeck_coefficient_at_that_power_factor_microvolt_per_K": {"300 K": 42, "600 K": 68, "900 K": 81}, "with_a_coefficient_of_at_least_100_microvolt_per_K": {"highest_power_factor_over_relaxation_time_1e10_W_per_m_K2_s": {"300 K": 1.3, "600 K": 4.4, "900 K": 13}, "doping_at_that_power_factor_per_cm3": {"300 K": 7e+18, "600 K": 1e+20, "900 K": 5e+20}, "seebeck_coefficient_at_that_power_factor_microvolt_per_K": {"300 K": 172, "600 K": 100, "900 K": 100}}, "gap_of_these_bands_eV": 1.18}, "structure": {"cell": {"a": 4.34, "c": 35.983}, "sites": [["Cd", "1a", 0, 0, 0], ["Cd", "1a", 0, 0, 0.2073], ["Zn", "1a", 0, 0, 0.4069], ["Zn", "1a", 0, 0, 0.602], ["Zn", "1a", 0, 0, 0.7971], ["Zn", "1b", "1/3", "2/3", 0.1017], ["Zn", "1b", "1/3", "2/3", 0.3093], ["Zn", "1b", "1/3", "2/3", 0.5044], ["Zn", "1b", "1/3", "2/3", 0.6995], ["Zn", "1b", "1/3", "2/3", 0.8944], ["Te", "1a", 0, 0, 0.0779], ["Te", "1a", 0, 0, 0.2852], ["Te", "1a", 0, 0, 0.4802], ["Te", "1a", 0, 0, 0.6754], ["Te", "1a", 0, 0, 0.8705], ["Te", "1b", "1/3", "2/3", 0.1748], ["Te", "1b", "1/3", "2/3", 0.3827], ["Te", "1b", "1/3", "2/3", 0.5778], ["Te", "1b", "1/3", "2/3", 0.7729], ["Te", "1b", "1/3", "2/3", 0.9675]], "relaxed_in": "r²SCAN+rVV10", "starting_structure": "a calculated one from the Alexandria database"}, "ground_state": {"method": "r²SCAN+rVV10", "program": "dft", "energy_above_hull_meV_per_atom": 18, "magnetic_order": "none"}, "notes_on_the_results": {"notes": ["The bands have a gap of 1.18 eV, against a gap of 1.45 eV without spin–orbit coupling.", "Within 0.3 eV of their top, the valence bands have maxima at Γ (one valley), at A (one valley, 0.14 eV lower) and at Γ (one valley, 0.26 eV lower). Valleys with a barrier of under 15 meV between them count as one.", "In so long a cell, one of the valleys that are listed at Γ and A may be only another's fold along c.", "The undoped values hang on the gap, and the coefficient above all on the assumption that electrons and holes have the same relaxation time. At 600 and 900 K they hold only for a perfect crystal, since a real one's defects can outnumber so few carriers. At 600 K the coefficient can be tens of μV/K off, since the sums count no state over 18 kT from the Fermi level. At 300 K the gap is too wide for the sums to give them.", "A null Seebeck coefficient at one doping is where the Fermi level would lie over 0.5 eV beyond the gap, which wasn't calculated.", "The values without an axis are for grains of all orientations side by side. It can conduct under 5% as well along c as it does at best, so the coefficient there is of little use, and a few carriers of the other sign can set it.", "The highest power factor is sought among the dopings of 10¹⁷ to 10²¹ per cm³ that give the coefficient the carriers' own sign, and leave the Fermi level within 0.5 eV of the gap. At 900 K it is still rising at one of those limits. At 300, 600 and 900 K its coefficient is under 100 μV/K in size, so the carriers' own conduction of heat would leave a poor thermoelectric.", "The remaining notes are on the crystal's structure and ground state.", "The ground state's band edges weren't searched for again with spin–orbit coupling, so its gap with that may be too wide."]}, "run_times": {"this_property": ["r²SCAN single point, 2 runs (20 atoms): 44 s (144 k-points) and 70 s (27 k-points) on 4 vCPUs (Intel Xeon).", "r²SCAN single point with band energies, 2 runs (20 atoms, 27 k-points): 14 s (bands at 6 k-points) and 49 s (bands at 26 k-points) on 4 vCPUs.", "r²SCAN+SOC single point with band energies, 3 runs (20 atoms, 27 k-points): from 65 s (bands at 13 k-points) to 2.5 min (bands at 42 k-points) on 16 vCPUs (Intel Xeon), summing to 5.0 min.", "BoltzTraP2, band interpolation and Boltzmann transport (20 atoms, 48 bands, 42 irreducible k-points): 5 s on 4 vCPUs (Intel Xeon).", "BoltzTraP2, band interpolation and search for valleys (20 atoms, 48 bands, 42 irreducible k-points): 3 s on 4 vCPUs (Intel Xeon).", "Together these used 92 vCPU-minutes."]}}